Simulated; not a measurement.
{"subject": "A step of wet etching: the Si–P bond of SiH₂(OH)–PH₂, attacked in water by H₂O₂, as an oxidant, with 3 further water molecules", "context": "The cluster is a free molecule that stands for one site of phosphorus-doped silicon, with no lattice to hold it. The etchant is met in peroxide baths. Clusters and etchants are crossed systematically, so this needn't be a workable etch, and one step's rate isn't a film's etch rate.", "cluster_smiles": "O[SiH2:1][PH2:2]", "etchant_smiles": "[OH:3][OH:4]", "numbered_atoms": "1 is the centre, 2 leaves it, and 3 or an atom like it attacks, and parts from 4. Protons on N, O, S and halogens are free to move, so the names are of the starting forms.", "total_charge": 0, "method": {"search": "A learned potential (OrbMol-v2), with a correction for the solvent that we fitted to DFT, searched at random for the complexes, intermediates and saddles, with protons passing directly or by way of the other molecules. It kept only paths on which the named etchant breaks the named bond, though a water may bind the centre too, and which leave the cluster's other bonds whole. So an attack by another of the molecules, on another bond or on a capping group may be faster. Most of that search ran on a quicker network that we taught to copy the potential, which then refined the lowest. A further search sought only a 1,2-shift, in which the oxidant's O binds one end of the bond, and the other end moves on to it as the oxidant splits. All structures are closed shells, so no path by way of radicals, or of the solid's own electrons and holes, was searched.", "structures_and_vibrations": "B3LYP-D4 in PySCF, in a C-PCM continuum of water with SMD's radii (but at least 2 Å for metals), then converged the lowest candidates, followed each saddle downhill to both its ends by relaxations in short steps, and gave the vibrations, by differences of its forces. Its basis is def2-SVP on H to F, and def2-TZVP on heavier atoms without the main groups' f functions, with diffuse functions on N, chalcogens and halogens. Every structure, vibration and energy here is from DFT or beyond. ", "energies": "Final energies are single points by PySCF, in the def2-TZVPD basis with density fitting, in SMD's continuum of water at 25 °C, with SMD18's radii for Br and I and at least 2 Å for each metal. Elements past Kr have def2's scalar-relativistic core potentials, and there is no other relativity, no spin–orbit coupling and no counterpoise correction. The second continuum is C-PCM, with 1.2 times the van der Waals radii (1.32 Å for H, and at least 2.4 Å for metals) and no surface tensions. The values in a vacuum are on the same structures. There most ions with two or more negative charges don't bind their last electrons, which only the basis holds in. CCSD(T) is a composite estimate of its basis limit in a vacuum, with ωB97M-V's solvation energy added: Hartree–Fock in quadruple zeta, MP2's correlation extrapolated from triple and quadruple zeta (both by PySCF), and Psi4's DLPNO-CCSD(T) less its local MP2 in triple zeta, with its normal cut-offs, but for a tight one on pairs and looser ones on triples. The bases are jun-cc-pV(n+d)Z for H, B to F and Al to Cl, cc-pwCVnZ for the d block, and aug-cc-pwCVnZ less its highest diffuse shell for the heavier p block, with core potentials from Cu on. The d block's outer cores and the heavier p block's d shells are correlated, and other cores are frozen. On 14 small reactions of ours, the local approximation was 0.014 eV (0.6% of their mean size) from canonical CCSD(T) on average, and at most 0.04 eV (3%), and bound every complex a little too weakly.", "charges_and_bond_orders": "Charges, Wiberg's bond orders (both in intrinsic atomic orbitals) and frontier levels are ωB97M-V's in SMD. Atoms are numbered by their lines in that point's own structure, and angles are in degrees.", "free_energies": "A free energy adds to each method's energy the zero-point and thermal terms of a rigid rotor and harmonic oscillator, with Grimme's free-rotor entropy for soft modes, at 1 mol/L. Each state is the lowest arrangement that was found for it, with no symmetry number or entropy of conformers, so values are for one bond. Changes of conformer and of hydrogen bonds, the moves of protons away from an intermediate's centre or within the reactants' and products' complexes, and a metal's uptake of water are all taken to be fast.", "barriers_and_rates": "The barrier is the largest rise in free energy along the path, from the separate reactants, their complex, or any intermediate that is reached before that rise's top. B3LYP-D4, with estimated thermal terms, judges which minima off the path are so reached. But where such a minimum seemed deep enough to raise the barrier, and its way in lay within about 30 kJ/mol of that top, ωB97M-V at 25 °C settles it for all methods. Every method's barrier is along the path that is lowest by ωB97M-V, which needn't be its own lowest. Rates are Eyring's, with no tunnelling or recrossing. The continuum is that of pure water at 25 °C at every temperature, which is a rough stand-in for a hot or concentrated bath, and its own entropy is counted in the energy. Bringing molecules together costs a gas's entropy here, so a barrier from the separate reactants probably grows too fast with temperature, by roughly 15 kJ/mol in 100 K, and these rates give no reliable activation energy."}, "known_errors": "These calculations missed their check against measurements, in every method. On 31 measured rates of molecules in water, ωB97M-V's barriers are 13 kJ/mol (17%) off on average, which is over a hundredfold in rate. It orders 49 of 53 clearly different pairs of molecules' rates rightly, but its differences are about as far off as the measured ones are large. Against 19 etch rates of Si, Ge and their compounds, each taken as one site's barrier, it's 27 kJ/mol (30%) off, and orders only 16 of 21 clear pairs rightly, so it doesn't predict selectivities. Its 22 activation energies are 30 kJ/mol (51%) too low on average. No molecule tested an oxidation, fluoride's attack on Si, or any bond of Si or Ge but Si–O, and nothing tested HfO₂, ZrO₂, a low-k film or any III–V compound but AlN. In our oxidations by peroxides, ωB97M-V is on average 14 kJ/mol (about 12% of the barrier) above CCSD(T) at 100 highest saddles whose O–O is over 1.7 Å, by up to 49, but on average level with it at 292 shorter ones. So a barrier with a long O–O is probably too high, and its choice between two mechanisms with unlike O–O lengths is unreliable. The products' complex is the lowest oxidised form that was found, which may lie further steps beyond the last saddle. In our own tests, three new searches in place of the one, with an earlier and less thorough way of following them up, moved 102 barriers by 4 kJ/mol (6%) on average, 13 of them by over 10, and by at most 26. Converging and vibrating the structures again in a triple-zeta basis on every atom moved 21 smaller cases' barriers by 1.2 kJ/mol (1.4%) on average, and by at most 4. The forces leave out the grid's response. Adding it, on a finer grid, moved 34 structures' free energies by 0.3 kJ/mol on average (0.4% of a typical barrier), and by at most 3.", "separate_reactants": {"about": "The zero of every level is the cluster alone at 1 mol/L, and the etchant together with its waters at 1 mol/L, each in the continuum.", "cluster": {"centre": "Si2", "centre's_charge": 1.01, "centre's_neighbours": [{"atoms": "Si2–P3", "group": "PH₂, which leaves", "length_ang": 2.26, "bond_order": 0.98, "charge": -0.17}, {"atoms": "Si2–O1", "group": "OH", "length_ang": 1.663, "bond_order": 0.74, "charge": -0.91, "hydrogen_bonds_accepted": 0, "angle_from_the_leaving_atom": 115}, {"atoms": "Si2–H5", "group": "H", "length_ang": 1.486, "bond_order": 0.89, "charge": -0.18, "angle_from_the_leaving_atom": 107}, {"atoms": "Si2–H6", "group": "H", "length_ang": 1.48, "bond_order": 0.92, "charge": -0.16, "angle_from_the_leaving_atom": 109}], "highest_filled_eV": -9.436, "lowest_empty_eV": 1.012}, "etchant_with_its_waters": {"molecules": "H₂O₂ + 3 H₂O", "highest_filled_eV": -10.452}}, "mechanism": "oxidation in several steps", "lowest_path_found": [{"point": "the reactants' complex", "molecules": "SiH₅PO + H₂O₂ + 3 H₂O", "free_energy_at_25_C_kJ_per_mol": {"ωB97M-V": 27.9, "PBE0-D3(BJ)": 18.9, "r²SCAN-D4": 20.5, "LC-ωPBE-D3(BJ)": 24.8, "CCSD(T)": 30.7, "ωB97M-V in C-PCM": 25.7}, "energy_without_thermal_terms_by_ωB97M-V_kJ_per_mol": -27.2, "centre": "Si2", "centre's_charge": 1.01, "centre's_neighbours": [{"atoms": "Si2–P3", "group": "PH₂, which leaves", "length_ang": 2.268, "bond_order": 0.94, "charge": -0.17}, {"atoms": "Si2–O1", "group": "OH", "length_ang": 1.656, "bond_order": 0.76, "charge": -0.91, "hydrogen_bonds_accepted": 1, "angle_from_the_leaving_atom": 110}, {"atoms": "Si2–H10", "group": "H", "length_ang": 1.485, "bond_order": 0.89, "charge": -0.18, "angle_from_the_leaving_atom": 112}, {"atoms": "Si2–H11", "group": "H", "length_ang": 1.481, "bond_order": 0.92, "charge": -0.16, "angle_from_the_leaving_atom": 108}]}, {"point": "saddle 1", "what": "Between the two ends of its descents, Si2–O5 forms and H15 moves from O5 to O7.", "unstable_mode_per_cm": "446i", "that_mode_mostly_changes": ["O5–H15", "O7–H15"], "free_energy_at_25_C_kJ_per_mol": {"ωB97M-V": 75.4, "PBE0-D3(BJ)": 67.5, "r²SCAN-D4": 58.1, "LC-ωPBE-D3(BJ)": 74.5, "CCSD(T)": 82.7, "ωB97M-V in C-PCM": 74.9}, "energy_without_thermal_terms_by_ωB97M-V_kJ_per_mol": 23.9, "note": "By ωB97M-V, with the thermal terms, it lies under a neighbouring minimum, and so is no barrier from that side.", "centre": "Si2", "centre's_charge": 1.03, "centre's_neighbours": [{"atoms": "Si2–P3", "group": "PH₂, which leaves", "length_ang": 2.301, "bond_order": 0.87, "charge": -0.21}, {"atoms": "Si2–O1", "group": "OH", "length_ang": 1.706, "bond_order": 0.67, "charge": -0.88, "hydrogen_bonds_accepted": 1, "angle_from_the_leaving_atom": 120}, {"atoms": "Si2–O5", "group": "O(O)", "length_ang": 1.987, "bond_order": 0.33, "charge": -0.47, "hydrogen_bonds_accepted": 1, "angle_from_the_leaving_atom": 83}, {"atoms": "Si2–H10", "group": "H", "length_ang": 1.528, "bond_order": 0.8, "charge": -0.27, "angle_from_the_leaving_atom": 94}, {"atoms": "Si2–H11", "group": "H", "length_ang": 1.487, "bond_order": 0.86, "charge": -0.21, "angle_from_the_leaving_atom": 120}], "other_changing_bonds": [{"atoms": "O5–H15", "length_ang": 1.268, "bond_order": 0.37}, {"atoms": "O7–H15", "length_ang": 1.159, "bond_order": 0.47}]}, {"point": "intermediate 1", "what": "an adduct", "molecules": "SiH₆PO₃⁻ + H₃O⁺ + 2 H₂O", "free_energy_at_25_C_kJ_per_mol": {"ωB97M-V": 77.7, "PBE0-D3(BJ)": 71.2, "r²SCAN-D4": 59.8, "LC-ωPBE-D3(BJ)": 80.8, "CCSD(T)": 84.7, "ωB97M-V in C-PCM": 80.2}, "energy_without_thermal_terms_by_ωB97M-V_kJ_per_mol": 17.8, "centre": "Si2", "centre's_charge": 1.06, "centre's_neighbours": [{"atoms": "Si2–P3", "group": "PH₂, which leaves", "length_ang": 2.371, "bond_order": 0.79, "charge": -0.31}, {"atoms": "Si2–O1", "group": "OH", "length_ang": 1.711, "bond_order": 0.65, "charge": -0.87, "hydrogen_bonds_accepted": 1, "angle_from_the_leaving_atom": 98}, {"atoms": "Si2–O4", "group": "O(O)", "length_ang": 1.917, "bond_order": 0.39, "charge": -0.49, "hydrogen_bonds_accepted": 1, "angle_from_the_leaving_atom": 174}, {"atoms": "Si2–H10", "group": "H", "length_ang": 1.488, "bond_order": 0.86, "charge": -0.21, "angle_from_the_leaving_atom": 94}, {"atoms": "Si2–H11", "group": "H", "length_ang": 1.493, "bond_order": 0.85, "charge": -0.21, "angle_from_the_leaving_atom": 93}]}, {"point": "saddle 2", "what": "Between the two ends of its descents, H19 moves from O7 to O8 and H20 moves from O8 to O1.", "unstable_mode_per_cm": "470i", "that_mode_mostly_changes": ["O8–H19", "O7–H19"], "free_energy_at_25_C_kJ_per_mol": {"ωB97M-V": 77.4, "PBE0-D3(BJ)": 69.4, "r²SCAN-D4": 59.0, "LC-ωPBE-D3(BJ)": 74.2, "CCSD(T)": 90.6, "ωB97M-V in C-PCM": 82.6}, "energy_without_thermal_terms_by_ωB97M-V_kJ_per_mol": 27.5, "note": "By ωB97M-V, with the thermal terms, it lies under a neighbouring minimum, and so is no barrier from that side.", "centre": "Si2", "centre's_charge": 1.0, "centre's_neighbours": [{"atoms": "Si2–P3", "group": "PH₂, which leaves", "length_ang": 2.289, "bond_order": 0.92, "charge": -0.21}, {"atoms": "Si2–O1", "group": "OH", "length_ang": 1.805, "bond_order": 0.51, "charge": -0.89, "hydrogen_bonds_accepted": 1, "angle_from_the_leaving_atom": 95}, {"atoms": "Si2–O4", "group": "O(O)", "length_ang": 1.869, "bond_order": 0.46, "charge": -0.54, "hydrogen_bonds_accepted": 1, "angle_from_the_leaving_atom": 96}, {"atoms": "Si2–H10", "group": "H", "length_ang": 1.5, "bond_order": 0.85, "charge": -0.23, "angle_from_the_leaving_atom": 112}, {"atoms": "Si2–H11", "group": "H", "length_ang": 1.492, "bond_order": 0.85, "charge": -0.21, "angle_from_the_leaving_atom": 122}], "other_changing_bonds": [{"atoms": "O1–H20", "length_ang": 1.555, "bond_order": 0.18}, {"atoms": "O7–H19", "length_ang": 1.166, "bond_order": 0.46}, {"atoms": "O8–H19", "length_ang": 1.257, "bond_order": 0.38}, {"atoms": "O8–H20", "length_ang": 1.026, "bond_order": 0.66}]}, {"point": "intermediate 2", "what": "an adduct", "molecules": "SiH₇PO₃ + 3 H₂O", "free_energy_at_25_C_kJ_per_mol": {"ωB97M-V": 43.4, "PBE0-D3(BJ)": 46.5, "r²SCAN-D4": 41.1, "LC-ωPBE-D3(BJ)": 46.8, "CCSD(T)": 49.6, "ωB97M-V in C-PCM": 40.5}, "energy_without_thermal_terms_by_ωB97M-V_kJ_per_mol": -8.8, "centre": "Si2", "centre's_charge": 0.95, "centre's_neighbours": [{"atoms": "Si2–P3", "group": "PH₂, which leaves", "length_ang": 2.276, "bond_order": 0.95, "charge": -0.17}, {"atoms": "Si2–O1", "group": "OH₂", "length_ang": 2.183, "bond_order": 0.26, "charge": -0.73, "hydrogen_bonds_accepted": 0, "angle_from_the_leaving_atom": 86}, {"atoms": "Si2–O5", "group": "O(O)", "length_ang": 1.772, "bond_order": 0.54, "charge": -0.55, "hydrogen_bonds_accepted": 1, "angle_from_the_leaving_atom": 93}, {"atoms": "Si2–H10", "group": "H", "length_ang": 1.477, "bond_order": 0.9, "charge": -0.17, "angle_from_the_leaving_atom": 121}, {"atoms": "Si2–H11", "group": "H", "length_ang": 1.475, "bond_order": 0.9, "charge": -0.18, "angle_from_the_leaving_atom": 119}]}, {"point": "saddle 3", "what": "Between the two ends of its descents, P3–O5 forms, Si2–P3 breaks, O4–O5 breaks, H9 moves from O1 to O8 and H20 moves from O8 to O4.", "unstable_mode_per_cm": "398i", "that_mode_mostly_changes": ["O4–O5", "P3–O5"], "free_energy_at_25_C_kJ_per_mol": {"ωB97M-V": 106.1, "PBE0-D3(BJ)": 87.7, "r²SCAN-D4": 52.8, "LC-ωPBE-D3(BJ)": 125.2, "CCSD(T)": 96.5, "ωB97M-V in C-PCM": 102.6}, "energy_without_thermal_terms_by_ωB97M-V_kJ_per_mol": 50.6, "centre": "Si2", "centre's_charge": 1.1, "centre's_neighbours": [{"atoms": "Si2–P3", "group": "PH₂, which leaves", "length_ang": 2.406, "bond_order": 0.68, "charge": -0.21}, {"atoms": "Si2–O1", "group": "OH₂", "length_ang": 1.857, "bond_order": 0.44, "charge": -0.72, "hydrogen_bonds_accepted": 0, "angle_from_the_leaving_atom": 176}, {"atoms": "Si2–O5", "group": "O(O)", "length_ang": 1.698, "bond_order": 0.67, "charge": -0.57, "hydrogen_bonds_accepted": 0, "angle_from_the_leaving_atom": 78}, {"atoms": "Si2–H10", "group": "H", "length_ang": 1.483, "bond_order": 0.86, "charge": -0.2, "angle_from_the_leaving_atom": 92}, {"atoms": "Si2–H11", "group": "H", "length_ang": 1.482, "bond_order": 0.87, "charge": -0.2, "angle_from_the_leaving_atom": 93}], "other_changing_bonds": [{"atoms": "P3–O5", "length_ang": 2.651, "bond_order": 0.15}, {"atoms": "O4–O5", "length_ang": 1.646, "bond_order": 0.81}]}, {"point": "the products' complex", "molecules": "SiH₄O₂ + H₃PO + 3 H₂O", "free_energy_at_25_C_kJ_per_mol": {"ωB97M-V": -396.5, "PBE0-D3(BJ)": -387.3, "r²SCAN-D4": -404.2, "LC-ωPBE-D3(BJ)": -401.4, "CCSD(T)": -407.5, "ωB97M-V in C-PCM": -402.1}, "energy_without_thermal_terms_by_ωB97M-V_kJ_per_mol": -455.7, "centre": "Si2", "centre's_charge": 1.38, "centre's_neighbours": [{"atoms": "Si2–P3", "group": "PH₃(O), which leaves", "length_ang": 4.056, "bond_order": 0, "charge": 1.26}, {"atoms": "Si2–O1", "group": "OH", "length_ang": 1.639, "bond_order": 0.79, "charge": -0.94, "hydrogen_bonds_accepted": 0}, {"atoms": "Si2–O5", "group": "OH", "length_ang": 1.655, "bond_order": 0.74, "charge": -0.91, "hydrogen_bonds_accepted": 1}, {"atoms": "Si2–H10", "group": "H", "length_ang": 1.48, "bond_order": 0.87, "charge": -0.21}, {"atoms": "Si2–H11", "group": "H", "length_ang": 1.482, "bond_order": 0.87, "charge": -0.21}]}], "barrier": {"at_25_C_kJ_per_mol": {"ωB97M-V": 106.1, "PBE0-D3(BJ)": 87.7, "r²SCAN-D4": 59.8, "LC-ωPBE-D3(BJ)": 125.2, "CCSD(T)": 96.5, "ωB97M-V in C-PCM": 102.6}, "range_over_the_methods_kJ_per_mol": 65.4, "that_range_as_percent_of_ωB97M-V's_barrier": 62, "by_ωB97M-V_it_runs": "from the separate reactants to saddle 3", "its_parts_by_ωB97M-V_kJ_per_mol": {"energy_in_a_vacuum": -4.7, "the_continuum": 55.3, "zero_point_energy": 3.8, "thermal_enthalpy": -2.0, "minus_T_times_entropy": 53.8}, "the_same_rise_by_the_structures'_B3LYP-D4_kJ_per_mol": 85.0}, "rates": [{"celsius": 25, "barrier_by_ωB97M-V_kJ_per_mol": 106.1, "log10_of_the_rate_per_second_with_1_mol_per_L_of_etchant": {"ωB97M-V": -5.8, "PBE0-D3(BJ)": -2.6, "r²SCAN-D4": 2.3, "LC-ωPBE-D3(BJ)": -9.1, "CCSD(T)": -4.1, "ωB97M-V in C-PCM": -5.2}, "log10_of_the_dilute_rate_constant_from_the_separate_reactants_by_ωB97M-V_L_per_mol_s": -5.8}, {"celsius": 80, "barrier_by_ωB97M-V_kJ_per_mol": 116.4, "log10_of_the_rate_per_second_with_1_mol_per_L_of_etchant": {"ωB97M-V": -4.4, "PBE0-D3(BJ)": -1.6, "r²SCAN-D4": 2.5, "LC-ωPBE-D3(BJ)": -7.2, "CCSD(T)": -2.9, "ωB97M-V in C-PCM": -3.8}}], "another_path": {"mechanism": "oxidation in several steps", "points": ["the reactants' complex", {"point": "saddle 4", "what": "Between the two ends of its descents, P3–O4 forms, O4–O5 breaks, H14 moves from O4 to O6, H17 moves from O6 to O7, H18 moves from O7 to O8 and H20 moves from O8 to O5.", "unstable_mode_per_cm": "538i", "that_mode_mostly_changes": ["O4–O5", "P3–O4"], "free_energy_at_25_C_kJ_per_mol": {"ωB97M-V": 125.8, "PBE0-D3(BJ)": 99.5, "r²SCAN-D4": 64.9, "LC-ωPBE-D3(BJ)": 145.2, "CCSD(T)": 109.4, "ωB97M-V in C-PCM": 121.7}, "energy_without_thermal_terms_by_ωB97M-V_kJ_per_mol": 76.8, "centre": "Si2", "centre's_charge": 1.02, "centre's_neighbours": [{"atoms": "Si2–P3", "group": "PH₂(O), which leaves", "length_ang": 2.273, "bond_order": 0.91, "charge": 0.03}, {"atoms": "Si2–O1", "group": "OH", "length_ang": 1.642, "bond_order": 0.79, "charge": -0.94, "hydrogen_bonds_accepted": 0, "angle_from_the_leaving_atom": 110}, {"atoms": "Si2–H10", "group": "H", "length_ang": 1.48, "bond_order": 0.91, "charge": -0.16, "angle_from_the_leaving_atom": 112}, {"atoms": "Si2–H11", "group": "H", "length_ang": 1.485, "bond_order": 0.89, "charge": -0.18, "angle_from_the_leaving_atom": 105}], "other_changing_bonds": [{"atoms": "P3–O4", "length_ang": 2.298, "bond_order": 0.32}, {"atoms": "O4–O5", "length_ang": 1.737, "bond_order": 0.7}]}, {"point": "intermediate 3", "what": "an intermediate with the bond whole, after the oxidant has split", "molecules": "SiH₅PO₂ + 4 H₂O", "free_energy_at_25_C_kJ_per_mol": {"ωB97M-V": -300.3, "PBE0-D3(BJ)": -309.5, "r²SCAN-D4": -314.6, "LC-ωPBE-D3(BJ)": -314.0, "CCSD(T)": -310.5, "ωB97M-V in C-PCM": -304.7}, "energy_without_thermal_terms_by_ωB97M-V_kJ_per_mol": -359.8, "centre": "Si2", "centre's_charge": 1.0, "centre's_neighbours": [{"atoms": "Si2–P3", "group": "PH₂(O), which leaves", "length_ang": 2.297, "bond_order": 0.81, "charge": 0.98}, {"atoms": "Si2–O1", "group": "OH", "length_ang": 1.629, "bond_order": 0.82, "charge": -0.94, "hydrogen_bonds_accepted": 0, "angle_from_the_leaving_atom": 110}, {"atoms": "Si2–H10", "group": "H", "length_ang": 1.482, "bond_order": 0.9, "charge": -0.17, "angle_from_the_leaving_atom": 105}, {"atoms": "Si2–H11", "group": "H", "length_ang": 1.479, "bond_order": 0.92, "charge": -0.14, "angle_from_the_leaving_atom": 105}]}, {"point": "saddle 5", "what": "Between the two ends of its descents, Si2–O4 forms.", "unstable_mode_per_cm": "44i", "that_mode_mostly_changes": ["Si2–O4"], "free_energy_at_25_C_kJ_per_mol": {"ωB97M-V": -287.9, "PBE0-D3(BJ)": -290.7, "r²SCAN-D4": -296.1, "LC-ωPBE-D3(BJ)": -300.6, "CCSD(T)": -299.1, "ωB97M-V in C-PCM": -285.6}, "energy_without_thermal_terms_by_ωB97M-V_kJ_per_mol": -339.7, "centre": "Si2", "centre's_charge": 1.01, "centre's_neighbours": [{"atoms": "Si2–P3", "group": "PH₂(O), which leaves", "length_ang": 2.295, "bond_order": 0.82, "charge": 0.98}, {"atoms": "Si2–O1", "group": "OH", "length_ang": 1.648, "bond_order": 0.78, "charge": -0.9, "hydrogen_bonds_accepted": 0, "angle_from_the_leaving_atom": 109}, {"atoms": "Si2–O4", "group": "OH₂", "length_ang": 3.75, "bond_order": 0, "charge": -0.86, "hydrogen_bonds_accepted": 0, "angle_from_the_leaving_atom": 67}, {"atoms": "Si2–H10", "group": "H", "length_ang": 1.476, "bond_order": 0.92, "charge": -0.14, "angle_from_the_leaving_atom": 106}, {"atoms": "Si2–H11", "group": "H", "length_ang": 1.476, "bond_order": 0.91, "charge": -0.15, "angle_from_the_leaving_atom": 107}], "other_imaginary_modes_counted_as_real_per_cm": ["7i"]}, {"point": "intermediate 4", "what": "an adduct, after the oxidant has split", "molecules": "SiH₇PO₃ + 3 H₂O", "free_energy_at_25_C_kJ_per_mol": {"ωB97M-V": -290.2, "PBE0-D3(BJ)": -293.5, "r²SCAN-D4": -300.0, "LC-ωPBE-D3(BJ)": -301.9, "CCSD(T)": -295.1, "ωB97M-V in C-PCM": -293.6}, "energy_without_thermal_terms_by_ωB97M-V_kJ_per_mol": -356.9, "centre": "Si2", "centre's_charge": 1.0, "centre's_neighbours": [{"atoms": "Si2–P3", "group": "PH₂(O), which leaves", "length_ang": 2.308, "bond_order": 0.78, "charge": 0.95}, {"atoms": "Si2–O1", "group": "OH", "length_ang": 1.723, "bond_order": 0.61, "charge": -0.95, "hydrogen_bonds_accepted": 0, "angle_from_the_leaving_atom": 91}, {"atoms": "Si2–O4", "group": "OH₂", "length_ang": 2.073, "bond_order": 0.31, "charge": -0.74, "hydrogen_bonds_accepted": 0, "angle_from_the_leaving_atom": 89}, {"atoms": "Si2–H10", "group": "H", "length_ang": 1.473, "bond_order": 0.91, "charge": -0.17, "angle_from_the_leaving_atom": 117}, {"atoms": "Si2–H11", "group": "H", "length_ang": 1.477, "bond_order": 0.9, "charge": -0.18, "angle_from_the_leaving_atom": 115}]}, {"point": "saddle 6", "what": "Between the two ends of its descents, H17 moves from O6 to O8 and H21 moves from O8 to O7.", "unstable_mode_per_cm": "340i", "that_mode_mostly_changes": ["O7–H21", "O8–H21"], "free_energy_at_25_C_kJ_per_mol": {"ωB97M-V": -275.3, "PBE0-D3(BJ)": -283.8, "r²SCAN-D4": -295.9, "LC-ωPBE-D3(BJ)": -285.5, "CCSD(T)": -273.3, "ωB97M-V in C-PCM": -273.2}, "energy_without_thermal_terms_by_ωB97M-V_kJ_per_mol": -336.1, "centre": "Si2", "centre's_charge": 1.13, "centre's_neighbours": [{"atoms": "Si2–P3", "group": "PH₂(O), which leaves", "length_ang": 2.493, "bond_order": 0.56, "charge": 0.83}, {"atoms": "Si2–O1", "group": "OH", "length_ang": 1.701, "bond_order": 0.66, "charge": -0.89, "hydrogen_bonds_accepted": 1, "angle_from_the_leaving_atom": 91}, {"atoms": "Si2–O6", "group": "OH", "length_ang": 1.768, "bond_order": 0.53, "charge": -0.87, "hydrogen_bonds_accepted": 1, "angle_from_the_leaving_atom": 171}, {"atoms": "Si2–H10", "group": "H", "length_ang": 1.488, "bond_order": 0.84, "charge": -0.22, "angle_from_the_leaving_atom": 81}, {"atoms": "Si2–H11", "group": "H", "length_ang": 1.486, "bond_order": 0.85, "charge": -0.2, "angle_from_the_leaving_atom": 88}], "other_changing_bonds": [{"atoms": "O6–H17", "length_ang": 1.515, "bond_order": 0.2}, {"atoms": "O7–H21", "length_ang": 1.302, "bond_order": 0.34}, {"atoms": "O8–H17", "length_ang": 1.04, "bond_order": 0.63}, {"atoms": "O8–H21", "length_ang": 1.139, "bond_order": 0.49}]}, {"point": "intermediate 5", "what": "an adduct, after the oxidant has split", "molecules": "SiH₆PO₃⁻ + H₃O⁺ + 2 H₂O", "free_energy_at_25_C_kJ_per_mol": {"ωB97M-V": -280.2, "PBE0-D3(BJ)": -286.9, "r²SCAN-D4": -297.2, "LC-ωPBE-D3(BJ)": -287.9, "CCSD(T)": -278.9, "ωB97M-V in C-PCM": -278.2}, "energy_without_thermal_terms_by_ωB97M-V_kJ_per_mol": -345.3, "centre": "Si2", "centre's_charge": 1.15, "centre's_neighbours": [{"atoms": "Si2–P3", "group": "PH₂(O), which leaves", "length_ang": 2.544, "bond_order": 0.52, "charge": 0.8}, {"atoms": "Si2–O1", "group": "OH", "length_ang": 1.71, "bond_order": 0.64, "charge": -0.87, "hydrogen_bonds_accepted": 1, "angle_from_the_leaving_atom": 89}, {"atoms": "Si2–O6", "group": "OH", "length_ang": 1.736, "bond_order": 0.58, "charge": -0.91, "hydrogen_bonds_accepted": 1, "angle_from_the_leaving_atom": 171}, {"atoms": "Si2–H10", "group": "H", "length_ang": 1.486, "bond_order": 0.85, "charge": -0.21, "angle_from_the_leaving_atom": 79}, {"atoms": "Si2–H11", "group": "H", "length_ang": 1.484, "bond_order": 0.85, "charge": -0.2, "angle_from_the_leaving_atom": 87}]}, {"point": "saddle 7", "what": "Between the two ends of its descents, Si2–P3 breaks, H14 moves from O5 to O4 and H18 moves from O7 to O5.", "unstable_mode_per_cm": "490i", "that_mode_mostly_changes": ["O5–H18", "O7–H18"], "free_energy_at_25_C_kJ_per_mol": {"ωB97M-V": -288.0, "PBE0-D3(BJ)": -294.8, "r²SCAN-D4": -305.9, "LC-ωPBE-D3(BJ)": -295.6, "CCSD(T)": -284.6, "ωB97M-V in C-PCM": -287.5}, "energy_without_thermal_terms_by_ωB97M-V_kJ_per_mol": -345.3, "note": "By ωB97M-V, with the thermal terms, it lies under a neighbouring minimum, and so is no barrier from that side.", "centre": "Si2", "centre's_charge": 1.18, "centre's_neighbours": [{"atoms": "Si2–P3", "group": "PH₂(O), which leaves", "length_ang": 2.619, "bond_order": 0.46, "charge": 0.76}, {"atoms": "Si2–O1", "group": "OH", "length_ang": 1.699, "bond_order": 0.66, "charge": -0.88, "hydrogen_bonds_accepted": 1, "angle_from_the_leaving_atom": 88}, {"atoms": "Si2–O6", "group": "OH", "length_ang": 1.725, "bond_order": 0.6, "charge": -0.91, "hydrogen_bonds_accepted": 1, "angle_from_the_leaving_atom": 170}, {"atoms": "Si2–H10", "group": "H", "length_ang": 1.482, "bond_order": 0.85, "charge": -0.21, "angle_from_the_leaving_atom": 77}, {"atoms": "Si2–H11", "group": "H", "length_ang": 1.481, "bond_order": 0.86, "charge": -0.2, "angle_from_the_leaving_atom": 85}], "other_changing_bonds": [{"atoms": "O4–H14", "length_ang": 1.476, "bond_order": 0.23}, {"atoms": "O5–H14", "length_ang": 1.047, "bond_order": 0.62}, {"atoms": "O5–H18", "length_ang": 1.265, "bond_order": 0.37}, {"atoms": "O7–H18", "length_ang": 1.161, "bond_order": 0.47}]}, "the products' complex"], "barrier_at_25_C_kJ_per_mol": {"ωB97M-V": 125.8, "PBE0-D3(BJ)": 99.5, "r²SCAN-D4": 64.9, "LC-ωPBE-D3(BJ)": 145.2, "CCSD(T)": 109.4, "ωB97M-V in C-PCM": 121.7}}, "a_third_path": {"mechanism": "oxidation in several steps", "points": ["the reactants' complex", {"point": "saddle 8", "what": "Between the two ends of its descents, P3–O4 forms, O4–O5 breaks, H9 moves from O1 to O7, H18 moves from O7 to O8 and H21 moves from O8 to O5.", "unstable_mode_per_cm": "540i", "that_mode_mostly_changes": ["O4–O5", "P3–O4"], "free_energy_at_25_C_kJ_per_mol": {"ωB97M-V": 126.7, "PBE0-D3(BJ)": 99.9, "r²SCAN-D4": 65.2, "LC-ωPBE-D3(BJ)": 145.9, "CCSD(T)": 109.9, "ωB97M-V in C-PCM": 122.6}, "energy_without_thermal_terms_by_ωB97M-V_kJ_per_mol": 77.0, "centre": "Si2", "centre's_charge": 1.02, "centre's_neighbours": [{"atoms": "Si2–P3", "group": "PH₂(O), which leaves", "length_ang": 2.273, "bond_order": 0.91, "charge": 0.03}, {"atoms": "Si2–O1", "group": "OH", "length_ang": 1.642, "bond_order": 0.79, "charge": -0.94, "hydrogen_bonds_accepted": 0, "angle_from_the_leaving_atom": 110}, {"atoms": "Si2–H10", "group": "H", "length_ang": 1.48, "bond_order": 0.91, "charge": -0.16, "angle_from_the_leaving_atom": 112}, {"atoms": "Si2–H11", "group": "H", "length_ang": 1.485, "bond_order": 0.89, "charge": -0.18, "angle_from_the_leaving_atom": 105}], "other_changing_bonds": [{"atoms": "P3–O4", "length_ang": 2.294, "bond_order": 0.32}, {"atoms": "O4–O5", "length_ang": 1.739, "bond_order": 0.7}]}, {"point": "intermediate 6", "what": "an intermediate with the bond whole, after the oxidant has split", "molecules": "SiH₅PO₂ + 4 H₂O", "free_energy_at_25_C_kJ_per_mol": {"ωB97M-V": -263.7, "PBE0-D3(BJ)": -273.1, "r²SCAN-D4": -281.2, "LC-ωPBE-D3(BJ)": -276.6, "CCSD(T)": -270.7, "ωB97M-V in C-PCM": -267.5}, "energy_without_thermal_terms_by_ωB97M-V_kJ_per_mol": -312.4, "centre": "Si2", "centre's_charge": 1.04, "centre's_neighbours": [{"atoms": "Si2–P3", "group": "PH₂(O), which leaves", "length_ang": 2.336, "bond_order": 0.75, "charge": 0.91}, {"atoms": "Si2–O1", "group": "O", "length_ang": 1.59, "bond_order": 0.98, "charge": -1.03, "hydrogen_bonds_accepted": 3, "angle_from_the_leaving_atom": 106}, {"atoms": "Si2–H10", "group": "H", "length_ang": 1.485, "bond_order": 0.88, "charge": -0.17, "angle_from_the_leaving_atom": 102}, {"atoms": "Si2–H11", "group": "H", "length_ang": 1.485, "bond_order": 0.88, "charge": -0.17, "angle_from_the_leaving_atom": 103}]}, {"point": "saddle 9", "what": "Between the two ends of its descents, H15 moves from O4 to O5 and H17 moves from O5 to O1.", "unstable_mode_per_cm": "375i", "that_mode_mostly_changes": ["O5–H15", "O4–H15"], "free_energy_at_25_C_kJ_per_mol": {"ωB97M-V": -263.6, "PBE0-D3(BJ)": -275.3, "r²SCAN-D4": -284.5, "LC-ωPBE-D3(BJ)": -278.0, "CCSD(T)": -270.3, "ωB97M-V in C-PCM": -267.1}, "energy_without_thermal_terms_by_ωB97M-V_kJ_per_mol": -310.5, "centre": "Si2", "centre's_charge": 1.03, "centre's_neighbours": [{"atoms": "Si2–P3", "group": "PH₂(O), which leaves", "length_ang": 2.333, "bond_order": 0.76, "charge": 0.92}, {"atoms": "Si2–O1", "group": "O", "length_ang": 1.593, "bond_order": 0.96, "charge": -1.03, "hydrogen_bonds_accepted": 3, "angle_from_the_leaving_atom": 106}, {"atoms": "Si2–H10", "group": "H", "length_ang": 1.485, "bond_order": 0.88, "charge": -0.17, "angle_from_the_leaving_atom": 102}, {"atoms": "Si2–H11", "group": "H", "length_ang": 1.485, "bond_order": 0.88, "charge": -0.18, "angle_from_the_leaving_atom": 103}], "other_changing_bonds": [{"atoms": "O4–H15", "length_ang": 1.137, "bond_order": 0.5}, {"atoms": "O5–H15", "length_ang": 1.299, "bond_order": 0.34}]}, "intermediate 3", "saddle 5", "intermediate 4", "saddle 6", "intermediate 5", "saddle 7", "the products' complex"], "barrier_at_25_C_kJ_per_mol": {"ωB97M-V": 126.7, "PBE0-D3(BJ)": 99.9, "r²SCAN-D4": 65.2, "LC-ωPBE-D3(BJ)": 145.9, "CCSD(T)": 109.9, "ωB97M-V in C-PCM": 122.6}}, "net_reaction": {"about": "That bond's reaction with the neutral reagent, between separate molecules in the continuum with no explicit water, each at 1 mol/L but for water, which is pure. The path's own products may differ from these, as by taking up water. Against eight measured equilibria, ωB97M-V's net reactions are 28 kJ/mol (109%) too favourable for the four in which HF replaces a borate's OH, and 6 (47%) off on average for the rest.", "smiles": "OO + O[SiH2]P >> O + O[SiH2]OP", "free_energy_at_25_C_kJ_per_mol": {"ωB97M-V": -398.9, "PBE0-D3(BJ)": -376.8, "r²SCAN-D4": -383.6, "LC-ωPBE-D3(BJ)": -389.7, "CCSD(T)": -404.4, "ωB97M-V in C-PCM": -402.4}, "energy_without_thermal_terms_by_ωB97M-V_kJ_per_mol": -413.6}, "other_saddles_or_held_points": {"about": "These are the structures' own B3LYP-D4 energies, with no thermal terms, above the reactants' complex. None is on the paths above.", "list": [{"between": ["intermediate 3", "an intermediate with the bond whole, after the oxidant has split"], "is_a_saddle": true, "energy_kJ_per_mol": -309.2, "changing_bonds_ang": ["O–H 1.40", "O–H 1.22", "O–H 1.20", "O–H 1.07"]}, {"between": ["the products' complex", "intermediate 4"], "is_a_saddle": true, "energy_kJ_per_mol": -296.8, "changing_bonds_ang": ["O–H 1.04", "Si–P 2.93", "O–H 1.50"]}, {"between": ["intermediate 5", "intermediate 3"], "is_a_saddle": true, "energy_kJ_per_mol": -288.7, "changing_bonds_ang": ["Si–O 1.93", "O–H 1.28", "O–H 1.15"]}, {"between": ["intermediate 6", "an intermediate with the bond whole, after the oxidant has split"], "is_a_saddle": true, "energy_kJ_per_mol": -266.3, "changing_bonds_ang": ["O–H 2.93"]}, {"between": ["the reactants' complex", "an intermediate with the bond whole, after the oxidant has split"], "is_a_saddle": true, "energy_kJ_per_mol": 72.2, "changing_bonds_ang": ["P–O 2.30", "O–O 1.74"]}, {"between": ["the products' complex", "intermediate 1"], "is_a_saddle": true, "energy_kJ_per_mol": 74.2, "changing_bonds_ang": ["Si–P 2.45", "P–O 2.68", "O–O 1.61", "O–H 1.55", "O–H 1.03"]}, {"between": ["the reactants' complex", "the products' complex"], "is_a_saddle": true, "energy_kJ_per_mol": 82.9, "changing_bonds_ang": ["Si–P 2.46", "P–O 2.66", "O–O 1.63", "O–H 1.52", "O–H 1.03", "O–H 1.09", "O–H 1.37"]}]}, "starts_in_the_search": 22881, "series": ["SiH₂(OH) bound to a dopant, in which what changes is the group that leaves", "SiH₂(OH)–PH₂ with each etchant"], "structures_ang": {"the separate cluster": ["O -0.618 0.122 1.534", "Si -0.725 0.323 -0.113", "P 1.170 -0.097 -1.269", "H -0.340 -0.743 1.875", "H -1.784 -0.552 -0.681", "H -1.094 1.745 -0.291", "H 2.025 0.583 -0.359", "H 1.367 -1.383 -0.695"], "the reactants' complex": ["O 0.726 0.950 1.456", "Si -0.876 0.916 1.870", "P -2.074 -0.077 0.220", "O -0.425 -2.816 -0.769", "O 0.767 -2.154 -1.230", "O 2.013 -1.444 1.000", "O 1.326 2.065 -0.856", "O 0.290 0.227 -2.576", "H 0.969 1.422 0.600", "H -1.371 2.286 2.158", "H -0.986 0.073 3.083", "H -2.212 1.071 -0.602", "H -3.331 0.049 0.870", "H -1.024 -2.064 -0.543", "H 1.252 -1.931 -0.377", "H 1.572 -0.595 1.244", "H 1.842 -2.042 1.744", "H 0.885 2.916 -1.001", "H 0.925 1.443 -1.518", "H -0.669 0.338 -2.667", "H 0.402 -0.634 -2.106"], "saddle 1": ["O 1.515 -1.122 0.571", "Si 0.105 -1.896 0.001", "P -1.965 -1.112 0.627", "O 1.115 -0.396 -2.221", "O -0.002 -0.398 -1.299", "O -1.801 2.171 1.312", "O 0.061 1.912 -0.564", "O 2.318 1.465 0.684", "H 1.904 -1.593 1.324", "H 0.135 -2.971 1.087", "H 0.241 -2.773 -1.193", "H -2.487 -2.354 1.066", "H -2.629 -1.096 -0.625", "H 0.675 -0.593 -3.066", "H -0.018 0.807 -0.907", "H -2.602 2.641 1.032", "H -2.065 1.228 1.363", "H 0.942 1.920 -0.075", "H -0.652 2.073 0.124", "H 3.103 1.590 0.128", "H 2.109 0.496 0.632"], "intermediate 1": ["O -0.996 -0.581 0.902", "Si -1.492 -0.808 -0.719", "P -3.833 -0.820 -0.345", "O 0.368 -0.631 -1.146", "O 1.226 -1.506 -0.362", "O 3.601 0.060 -0.171", "O 0.279 1.776 1.552", "O 1.505 1.528 -0.700", "H -1.695 -0.746 1.553", "H -1.464 -2.203 -1.236", "H -1.581 0.339 -1.671", "H -3.951 0.388 0.400", "H -3.887 -1.670 0.797", "H -0.247 0.951 1.404", "H 0.859 -1.387 0.539", "H 4.239 -0.071 -0.890", "H 2.965 -0.685 -0.248", "H -0.372 2.493 1.612", "H 1.085 1.772 0.199", "H 0.967 0.638 -0.970", "H 2.424 1.162 -0.501"], "saddle 2": ["O 1.486 0.144 -1.499", "Si 0.149 0.968 -0.609", "P 0.414 2.990 -1.649", "O -1.372 1.449 0.365", "O -1.115 2.521 1.310", "O -1.761 -0.815 1.770", "O 0.179 -2.474 1.358", "O 1.407 -2.315 -0.725", "H 2.371 0.504 -1.332", "H 0.885 0.906 0.697", "H -0.785 -0.068 -1.137", "H -0.942 3.408 -1.657", "H 0.401 2.479 -2.973", "H -1.692 0.042 1.261", "H -0.416 2.149 1.883", "H -2.609 -1.204 1.508", "H 0.806 -2.334 2.088", "H -0.581 -1.797 1.480", "H 0.750 -2.372 0.346", "H 1.471 -1.351 -1.073", "H 0.954 -2.831 -1.411"], "intermediate 2": ["O 0.331 -1.183 2.140", "Si 0.533 0.697 1.048", "P 1.906 -0.461 -0.351", "O -0.293 3.153 0.611", "O 0.634 2.169 0.066", "O -0.619 1.337 -2.283", "O -1.537 -1.236 -1.796", "O -0.995 -2.734 0.441", "H -0.160 -1.841 1.563", "H 1.032 1.205 2.342", "H -0.922 0.481 0.945", "H 2.640 0.659 -0.823", "H 2.843 -0.798 0.663", "H 0.317 3.817 0.982", "H 1.141 -1.627 2.439", "H 0.028 1.322 -3.005", "H -0.137 1.727 -1.519", "H -2.489 -1.175 -1.963", "H -1.195 -0.318 -1.933", "H -1.204 -2.170 -0.347", "H -1.855 -3.025 0.780"], "saddle 3": ["O 0.361 1.407 0.379", "Si -1.310 0.956 -0.296", "P -3.422 0.208 -1.169", "O 0.694 -1.006 -0.945", "O -0.878 -0.522 -1.011", "O 0.754 -2.183 1.526", "O 1.103 0.274 2.570", "O 2.320 1.150 -1.350", "H 1.146 1.446 -0.250", "H -1.859 1.037 1.079", "H -1.325 2.186 -1.122", "H -3.553 -1.107 -0.652", "H -3.141 -0.191 -2.502", "H 0.613 -1.692 -1.631", "H 1.522 -2.772 1.582", "H 0.758 -1.836 0.599", "H 0.990 -0.683 2.323", "H 0.663 0.978 1.258", "H 0.469 0.438 3.285", "H 1.890 0.276 -1.490", "H 2.206 1.636 -2.182"], "the products' complex": ["O -0.110 0.430 2.039", "Si -0.193 -1.202 1.910", "P -2.291 1.364 -0.429", "O -1.612 0.209 -1.134", "O -0.367 -1.676 0.334", "O 1.883 -1.947 -1.255", "O 1.594 1.777 0.491", "O 1.049 0.638 -1.925", "H 1.466 1.388 -0.414", "H -1.363 -1.602 2.722", "H 1.035 -1.884 2.381", "H -3.290 1.978 -1.203", "H -2.934 1.002 0.767", "H 0.564 0.929 1.494", "H 0.090 0.511 -1.754", "H -1.421 2.407 -0.071", "H 1.086 -1.990 -0.677", "H 2.528 1.629 0.704", "H -0.889 -1.059 -0.246", "H 1.751 -2.637 -1.923", "H 1.425 -0.265 -1.812"], "saddle 4": ["O -2.371 -0.697 0.348", "Si -2.448 0.840 0.919", "P -0.424 1.449 1.756", "O 1.531 0.630 0.868", "O 2.928 -0.145 0.187", "O 0.630 1.216 -1.634", "O -0.583 -1.247 -1.559", "O 1.566 -2.379 -0.422", "H -1.720 -0.922 -0.374", "H -3.504 0.857 1.956", "H -2.742 1.837 -0.142", "H -0.712 2.770 2.186", "H -0.421 0.806 3.014", "H 1.208 0.918 -0.035", "H 3.422 -0.225 1.020", "H -0.033 1.923 -1.627", "H 0.115 0.381 -1.743", "H 0.200 -1.744 -1.188", "H -0.886 -1.749 -2.330", "H 2.135 -1.592 -0.193", "H 2.109 -2.927 -1.008"], "intermediate 3": ["O -0.979 -1.595 1.585", "Si -1.926 -0.347 1.139", "P -1.993 -0.186 -1.151", "O -0.664 0.151 -1.823", "O 0.956 2.113 -0.832", "O 1.458 -1.566 -1.636", "O 1.934 1.252 1.563", "O 1.572 -1.435 1.109", "H 0.698 -0.945 -1.758", "H -1.440 0.975 1.600", "H -3.320 -0.607 1.558", "H -2.545 -1.390 -1.639", "H -3.005 0.751 -1.461", "H 1.620 -1.504 0.123", "H 0.333 1.434 -1.193", "H 2.202 -1.147 -2.093", "H 1.548 1.616 0.725", "H 1.323 1.531 2.262", "H 0.440 2.933 -0.797", "H 0.023 -1.552 1.417", "H 1.764 -0.484 1.303"], "saddle 5": ["O 0.160 0.811 -3.924", "Si -0.167 1.354 -2.403", "P -0.878 -0.415 -1.124", "O 0.426 1.888 1.261", "O 2.401 0.031 0.394", "O -0.061 -2.183 1.959", "O -1.186 0.175 2.816", "O 0.233 -1.333 -0.620", "H 0.962 0.289 -4.086", "H -1.309 2.284 -2.503", "H 1.017 1.931 -1.736", "H -1.677 0.107 -0.086", "H -1.824 -1.104 -1.914", "H -0.161 1.314 1.802", "H 1.692 -0.547 0.025", "H 0.042 -1.966 1.001", "H -0.648 -2.954 1.983", "H -0.838 -0.710 2.541", "H 2.758 -0.462 1.148", "H 1.155 1.293 0.984", "H -2.096 0.195 2.483"], "intermediate 4": ["O -0.974 1.278 -3.153", "Si -0.259 1.380 -1.589", "P -0.175 -0.922 -1.440", "O 0.461 1.485 0.352", "O 2.573 -0.171 0.751", "O -0.647 -1.909 2.085", "O -1.343 0.713 2.149", "O 0.568 -1.653 -0.319", "H -0.395 1.020 -3.886", "H -1.409 2.057 -0.966", "H 1.032 2.024 -1.907", "H -1.527 -1.331 -1.513", "H 0.292 -1.327 -2.711", "H -0.202 1.226 1.058", "H 1.947 -0.855 0.405", "H -0.219 -1.879 1.190", "H -1.381 -2.535 1.996", "H -1.151 -0.259 2.215", "H 2.711 -0.396 1.683", "H 1.297 0.988 0.560", "H -1.198 1.066 3.040"], "saddle 6": ["O -0.587 1.367 0.738", "Si -1.403 -0.094 0.437", "P -1.722 0.546 -1.951", "O -0.439 0.583 -2.826", "O 1.937 -0.095 -1.853", "O -1.004 -0.732 2.038", "O 2.073 0.642 0.692", "O 1.501 -1.142 2.241", "H -0.714 2.080 0.095", "H -0.701 -1.241 -0.197", "H -2.882 -0.104 0.577", "H -2.630 -0.413 -2.495", "H -2.502 1.705 -2.242", "H 2.008 -1.055 -1.967", "H 1.024 0.143 -2.201", "H -1.305 -0.206 2.796", "H 0.466 -1.051 2.224", "H 2.086 0.321 -0.263", "H 1.214 1.127 0.755", "H 1.724 -2.027 1.902", "H 1.858 -0.356 1.498"], "intermediate 5": ["O -0.630 1.207 0.836", "Si -1.460 -0.254 0.519", "P -1.747 0.485 -1.898", "O -0.442 0.545 -2.750", "O 1.902 0.032 -1.755", "O -1.069 -0.937 2.067", "O 1.939 0.672 0.661", "O 1.628 -1.364 2.209", "H -0.816 1.952 0.244", "H -0.772 -1.363 -0.191", "H -2.941 -0.215 0.613", "H -2.633 -0.463 -2.497", "H -2.523 1.644 -2.204", "H 0.979 0.239 -2.133", "H 2.529 0.551 -2.282", "H -1.347 -0.427 2.845", "H 0.635 -1.310 2.226", "H 1.974 0.392 -0.363", "H 1.001 1.022 0.789", "H 1.834 -2.231 1.825", "H 1.959 -0.176 1.238"], "saddle 7": ["O -0.669 1.224 0.886", "Si -1.456 -0.250 0.576", "P -1.721 0.499 -1.919", "O -0.392 0.511 -2.751", "O 1.865 0.047 -1.725", "O -1.076 -0.943 2.110", "O 1.944 0.672 0.618", "O 1.640 -1.397 2.218", "H -0.865 1.956 0.283", "H -0.751 -1.320 -0.169", "H -2.936 -0.224 0.614", "H -2.596 -0.455 -2.524", "H -2.467 1.652 -2.314", "H 0.919 0.247 -2.126", "H 2.502 0.575 -2.233", "H -1.354 -0.444 2.894", "H 0.651 -1.332 2.250", "H 1.931 0.370 -0.504", "H 1.032 1.040 0.789", "H 1.827 -2.269 1.837", "H 1.974 -0.160 1.190"], "saddle 8": ["O -2.375 -0.496 0.114", "Si -2.383 1.066 0.620", "P -0.408 1.555 1.632", "O 1.517 0.505 0.960", "O 2.874 -0.447 0.435", "O 0.938 1.121 -1.625", "O -0.505 -1.214 -1.652", "O 1.448 -2.561 -0.403", "H -1.696 -0.789 -0.557", "H -3.528 1.208 1.547", "H -2.494 2.034 -0.500", "H -0.630 2.913 1.982", "H -0.578 0.971 2.906", "H 1.321 0.802 0.025", "H 3.270 -0.564 1.315", "H 0.361 0.335 -1.778", "H 0.346 1.886 -1.690", "H 0.190 -1.786 -1.217", "H -0.789 -1.688 -2.449", "H 1.116 -3.035 0.374", "H 2.007 -1.818 -0.038"], "intermediate 6": ["O -0.868 -0.410 0.637", "Si -0.281 -1.843 0.996", "P 1.892 -1.896 0.139", "O 2.658 -0.530 0.327", "O 1.100 1.398 0.422", "O 0.549 2.101 -2.152", "O -1.448 0.258 -1.889", "O -2.664 0.974 2.085", "H -1.989 0.460 1.568", "H -0.894 -3.020 0.328", "H -0.068 -2.127 2.438", "H 1.891 -2.244 -1.225", "H 2.696 -2.887 0.726", "H 0.983 1.759 -0.496", "H 2.033 0.347 0.349", "H 0.182 2.990 -2.266", "H 0.276 0.853 0.568", "H -2.352 0.604 -1.907", "H -1.286 -0.011 -0.941", "H -0.235 1.493 -2.147", "H -2.176 1.731 2.440"], "saddle 9": ["O -0.857 -0.399 0.626", "Si -0.282 -1.842 0.976", "P 1.901 -1.889 0.155", "O 2.631 -0.511 0.302", "O 1.096 1.374 0.404", "O 0.551 2.101 -2.131", "O -1.443 0.257 -1.906", "O -2.632 0.984 2.102", "H -1.967 0.468 1.574", "H -0.905 -3.003 0.291", "H -0.104 -2.141 2.420", "H 1.916 -2.294 -1.195", "H 2.695 -2.864 0.784", "H 0.977 1.744 -0.515", "H 1.962 0.409 0.330", "H 0.190 2.994 -2.238", "H 0.264 0.830 0.554", "H -2.351 0.593 -1.930", "H -1.284 -0.008 -0.957", "H -0.236 1.495 -2.147", "H -2.121 1.704 2.500"]}, "run_times": ["search by a learned potential (OrbMol-v2) plus a model of solvation, 5 runs (13 to 21 atoms): 121 to 1,470 s each on 16 vCPUs (AMD EPYC, Intel Xeon).", "convergence of saddles, with the descents to their ends, by B3LYP-D4 in C-PCM water, in PySCF, 26 runs (21 atoms): 159 to 1,500 s each on 8 vCPUs (AMD EPYC, Intel Xeon).", "relaxation of the lowest candidates by B3LYP-D4 in C-PCM water, in PySCF, 12 runs (21 atoms): 211 to 318 s each on 8 vCPUs (AMD EPYC, Intel Xeon).", "search by a learned potential (OrbMol-v2) plus a model of solvation (21 atoms): 395 s on 32 vCPUs (AMD EPYC).", "vibrations by B3LYP-D4 in C-PCM water, in PySCF, 18 runs (21 atoms): 286 to 606 s each on 16 vCPUs (AMD EPYC, Intel Xeon).", "def2-TZVPD single points in PySCF, in four functionals in SMD water, and in ωB97M-V also in C-PCM and a vacuum, 27 runs (3 to 21 atoms): 18 to 676 s each on 4 vCPUs (AMD EPYC, Intel Xeon).", "search by a learned potential (OrbMol-v2) plus a model of solvation, 4 runs (3 to 9 atoms): 10 to 128 s each on 4 vCPUs (AMD EPYC).", "relaxation of the lowest candidates by B3LYP-D4 in C-PCM water, in PySCF, 5 runs (3 to 13 atoms): 17 to 130 s each on 4 vCPUs (AMD EPYC, Intel Xeon).", "vibrations by B3LYP-D4 in C-PCM water, in PySCF, 5 runs (3 to 13 atoms): 7 to 184 s each on 4 vCPUs (AMD EPYC, Intel Xeon)."]}